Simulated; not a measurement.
{"formula": "Sc6GaSn2", "space_group": "P-62m", "property": "electric field gradients and quadrupole couplings", "method": {"name": "r²SCAN", "program": "dft", "known_error": "In our tests on 74 crystals, none a known magnet or with a U, 83 quadrupole couplings lay typically 10% from the measured ones, but small ones can be far off, and in four salts with nearly degenerate d orbitals Fe's Mössbauer splittings were mostly 1.6 to 3 times too large."}, "notes": ["The gradients are for atoms at rest. Vzz is the tensor's principal value of largest size. A coupling is the size of eQVzz/h, for the isotope's tabulated quadrupole moment Q (Stone, IAEA, INDC(NDS)-0833, 2021). A site's number counts its element's sites in the structure's order.", "Spin–orbit coupling is left out, which can move the gradients at and beside Sn. In our tests it moved some heavy elements' by next to nothing, and Bi's in Bi₂Se₃ by over half.", "The gradients are those of the magnetic state, whose order, uneven filling of the orbitals or slight distortion can give a site a gradient or an asymmetry that the structure's symmetry forbids. Where it makes a site's atoms differ, the largest is given. An NQR line leaves out the hyperfine field of that order, which would split it.", "The remaining notes are on the crystal's structure and ground state.", "r²SCAN can give a metal moments that are too large, or that the real one lacks, and can choose the wrong order."], "caution": "Some of these results are doubtful; see the notes after them.", "structure": {"cell": {"a": 7.686, "c": 4.057}, "sites": [["Sc", "3f", 0.4045, 0, 0], ["Sc", "3g", 0.7564, 0, 0.5], ["Ga", "1a", 0, 0, 0], ["Sn", "2d", "1/3", "2/3", 0.5]], "relaxed_in": "r²SCAN", "starting_structure": "a calculated one from the Alexandria database"}, "values": {"sites": {"Sc1": {"Vzz_1e21_V_per_m2": 0.54, "asymmetry": 0.48, "isotope": "45Sc", "quadrupole_coupling_size_MHz": 2.89, "highest_NQR_line_MHz": 0.605}, "Sc2": {"Vzz_1e21_V_per_m2": -2.02, "asymmetry": 0.22, "isotope": "45Sc", "quadrupole_coupling_size_MHz": 10.7, "highest_NQR_line_MHz": 2.29}, "Ga": {"Vzz_1e21_V_per_m2": -6.26, "asymmetry": 0.0, "Vzz_axis": "along c", "isotope": "69Ga", "quadrupole_coupling_size_MHz": 25.9, "highest_NQR_line_MHz": 12.9}, "Sn": {"Vzz_1e21_V_per_m2": 6.85, "asymmetry": 0.0}}}, "ground_state": {"method": "r²SCAN", "program": "dft", "energy_above_hull_meV_per_atom": 0, "magnetic_order": "ferromagnetic"}, "notes_on_the_results": {"notes": ["By Löwdin's projections, Ga's p orbital along the axis of Vzz holds 1.04 electrons, and the two across it 1.06 each on average. These counts move charge from anions to cations, so they compare only between sites with like neighbours, and to about 0.03 electron. In our tests an imbalance of under 0.2 electron followed the gradient poorly.", "At Sc1, Sc2 and Sn, a coarser mesh of k-points may change the gradient by up to a quarter, or by 0.04 × 10²¹ V/m² where it is small."]}, "run_times": {"this_property": ["r²SCAN single point with electric field gradients, 2 runs (9 atoms, spin-polarised): 53 s (1,296 k-points) and 73 s (2,420 k-points) on 16 vCPUs (AMD EPYC).", "r²SCAN single point (9 atoms, 588 k-points, spin-polarised): 1.8 min on 4 vCPUs (AMD EPYC).", "Together these used 41 vCPU-minutes."]}}